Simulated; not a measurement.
{"what": "the Hf 4f and O 1s XPS lines at a defect", "defect": "a vacancy of O", "place": "3.5 Å into the amorphous HfO₂ from interface 2, the first interface of SiO₂ with HfO₂", "stack": "HfO₂/SiO₂ on Si(001)", "series": ["XPS lines: the O vacancy in a stack of HfO₂/SiO₂ on Si(001), by its depth at interface 2, the first interface of SiO₂ with HfO₂"], "model": "The clean cell has 289 atoms and is 10.9 × 10.9 Å in the plane. It repeats 16 Å of Si, 6 Å of amorphous SiO₂, 10 Å of amorphous HfO₂ and 6 Å of amorphous SiO₂, with no vacuum. The cell is a periodic stack of 16 Å of Si(001), at its own r²SCAN lattice in the plane, and 10 Å of amorphous HfO₂, of about 9.5 g/cm³, with 6 Å of amorphous SiO₂ between them on each side. The channel's two faces have 24 Si–O and 4 Si–H bonds, and 2 Si–Si between their own atoms. The film has just enough oxygen to close every shell. The learned potentials NEP89 and PET-MAD melted the film and cooled it over about 160 ps, with restraints that kept the faces' chosen bonds, the layers and a small dipole, and kept it from crystallising. It was chosen from several such quenches for a clean gap and a weak field in the channel, in r²SCAN. r²SCAN made and undid 24 defects in it, to let it settle, and relaxed its atoms and its period. A real interface has many local structures, and this is only one model.", "method": "XPS binding energies by ΔSCF in VASP 6.6.1, with plane waves to 420 eV and PAW potentials, in the screened hybrid HSE06, the meta-GGA r²SCAN and the GGA PBEsol, each self-consistent. A binding energy is the total energy with one core electron taken from one atom, less the ground state's, with the atoms held. The valence electrons relax about the hole. The hole is spherical and has no spin, and the other core electrons are frozen, so there are no multiplets, spin–orbit splittings, satellites or widths. The structures were relaxed beforehand in our DFT code's HSE06. The runs have the one k-point (¼, ¼, ¼). The electron leaves the cell, and the hole's periodic images are removed by this study's own solution of Komsa and Pasquarello's model, with the layers' calculated optical permittivities. That leaves a lone hole at its nearest interface, with the thick layer on each side going on for ever, and with any layer of under 8.5 Å between them as it is. No layer has free carriers. The defect has the lowest form that a search found near its site, from starts that were built by rule or proposed by learned potentials. It's named as it was built, and its bonds show what it became. Only a few of the added and near atoms have a hole. Most near ones were picked for a bond to an added atom or for the largest change of their potential in our DFT code, so they aren't typical. Each charge has the spin that a search for lower electronic states found in our DFT code, and keeps it with the hole. Of the charges that stayed at the defect, those given are up to three that HSE06 has lowest as the Fermi level crosses the gap of Si, with the one at its top, and the neutral one of a bare O vacancy. None under −4 was tried, and those over +4 only for some impurities and added protons. The defect's own images are removed by that model too, with static permittivities, and its cell is lined up with the clean stack at the far atoms. The PAW files are H, Hf_sv_GW, O and Si_GW. VASP's warning from BRMIX comes once, as a charged cell's run starts from neutral atoms' densities, and is harmless there. Where mixing didn't settle, a run went on by direct minimisation, and any error from FEXCP is that first try's.", "known_errors": "Against measurements, this study's HSE06 values (r²SCAN's at metals) were off on average by 0.32 eV (28.4%) in 55 shifts of atoms at interfaces or defects (with the right sign in 50 of the 51 of 0.3 eV or more), 0.33 eV (12.1%) in 16 shifts between layers (with the right sign in 16 of the 16 of 0.3 eV or more) and 0.42 eV (42% of a typical shift of 1 eV) in 38 lines counted from another element's or from a metal's Fermi level. Our marks are 25% with nine right signs in ten for each of the first two groups, and 0.5 eV for the third. By those, the first misses. Without GeO₂'s values, whose miss led us to change Ge's PAW file, the first group was 0.29 eV (26.6%) off, and the first misses. 49 more measured values have no calculated one. A measured peak's assignment to a bonding is itself often inferred, and some were measured on another shell, as Ga's and Ge's 3d. Of the shifts in the first two groups, O's 12 were 0.50 eV (32.1%) off. As a test of the frozen core, HSE06's shifts between gas molecules were set against all-electron ΔSCF in PySCF: Hf 4f was, on average over 3 shifts, 0.29 eV (21%) too large; O 1s was, on average over 15 shifts, 0.02 eV (1%) off. In r²SCAN, a cell of twice the area moved six shifts in three clean stacks by up to 0.04 eV (4% of a shift of 1 eV), and a 4 × 4 mesh of k-points by up to 0.01. A shift between two layers includes this model's interface dipole. Its error can only be judged from the band offsets, which have the functional's own error too. In our DFT code's HSE06 its barrier for holes from Si into amorphous SiO₂, as a mean over its interfaces, is 0.61 eV (14%) under the median of 4 laboratories' measurements. In our DFT code's HSE06 its barrier for holes from amorphous HfO₂ into amorphous SiO₂, as a mean over its interfaces, is 0.54 eV (53%) under the median of 2 laboratories' measurements. Over this study's defects the size checks average 0.02, 0.03 and 0.07 eV at charges 0, ±1 and ±2 (about 9, 3 and 6% of the initial-state changes), though far-reaching forms have none. At ±3 and ±4, where few have one, the correction for the defect's images averages 0.4 eV (25%). No higher charge has one, so those are the least sure. ", "notes": ["With the defect in charge +2, the defect has rebonded, and left the site at which it was built; O218 lies 2.7 Å from its own site in the clean stack; O218 has moved onto the site of O234.", "A hole and its periodic images can pull an empty level under the filled ones, and the lowest state then has electrons in that level, which sudden photoemission need not put there. Where that happened or was likely, or the run didn't settle, the value is instead that of the state which direct minimisation reaches from the ground state's orbitals, with no empty bands, of which VASP warns. That is so in HSE06, r²SCAN and PBEsol for Hf283 in the clean stack, Hf176 in the clean stack, Hf136 in the clean stack, Hf245 in the clean stack, O218 in charge +2, O238 in charge +2 and Hf245 in charge 0, and in PBEsol for O212 in the clean stack, O142 in the clean stack, O218 in the clean stack, O238 in the clean stack, O218 in charge 0 and O238 in charge 0, and in r²SCAN and PBEsol for O247 in the clean stack, and in HSE06 and r²SCAN for Hf245 in charge +2.", "No value is given where a run didn't converge or gave no result. That is so in PBEsol for Hf245 in charge +2, and in HSE06 for O264 in charge +2.", "No value is given where the hole pulls an empty level under the filled ones, and draws electrons into it, which sudden photoemission need not do. That is so in r²SCAN and PBEsol for O264 in charge +2."], "conventions": "A shift is positive where the binding energy is higher, and counts from a layer's mean line in the clean stack: Hf 4f from that of the amorphous HfO₂ and O 1s from that of the amorphous SiO₂ between interfaces 1 and 2. A mean line is that of the layer's regular inner atoms, with their mean initial state and the mean screening of up to three of them. A shift's initial-state part is that of the core's Kohn–Sham level in the ground state, and its final-state part is the rest, which comes from how the hole is screened. Each binding energy is calculated as a difference from the same line in a gas, and put on an absolute scale by the measured O 1s at 539.9 eV in H₂O (as given in Huang, J. Chem. Theory Comput., 20, 7990, 2024). A shift uses no measured value. The valence edge of Si is its bulk's, at the layer's middle in the clean stack, in each functional's own bands, and a crystal's includes spin–orbit coupling. Its distance from this cell's last filled level is our DFT code's, with r²SCAN's for PBEsol. A measurement from the Fermi level is higher by that level's height over the edge. An IAO charge is an atom's charge in our DFT code's intrinsic atomic orbitals, in HSE06, without the hole. Atoms keep their numbers in the clean stack. A depth counts from the plane that divides two layers, which an interface's own atoms can lie on either side of. Interface 1 is the upper (001) face of Si under SiO₂. Interface 2 is the first interface of SiO₂ with HfO₂. Interface 3 is the second interface of SiO₂ with HfO₂. Interface 4 is the lower (001) face of Si under SiO₂. Added atoms follow the last. A change is an atom's binding energy with the defect, less its own in the clean stack. Places in Å count from the defect's centre, with z across the layers. In the model of the images the defect is three Gaussian charges of either sign, at that centre and 4 Å above and below it, which add up to its own and are fitted to the far atoms' levels. A size check is what a cell of twice the area, relaxed again, would add to a line's initial-state part, going by the potential at that atom in our DFT code's HSE06. The values don't include it.", "mean_lines_of_the_clean_stack": [{"line": "O 1s", "layer": "amorphous SiO₂ between interfaces 1 and 2", "inner_atoms": 14, "of_which_a_hole_counts_in_the_mean": 3, "shift_eV": "the zero", "O 1s binding energy from the valence edge of Si, eV": {"HSE06": 531.96, "r²SCAN": 532.28, "PBEsol": 532.44}, "standard_deviation_of_their_initial_state_shifts_in_PBEsol_eV": 0.16, "slope_of_the_layer's_initial_state_shifts_along_z_in_PBEsol_eV_per_nm": -0.34, "part of the line that is screening by the other layers, in the continuum model, eV": -0.54}, {"line": "Hf 4f", "layer": "amorphous HfO₂", "inner_atoms": 13, "of_which_a_hole_counts_in_the_mean": 3, "shift_eV": "the zero", "Hf 4f binding energy from the valence edge of Si, less that of gaseous HfF₄ from the vacuum, eV": {"HSE06": -8.32, "r²SCAN": -8.02, "PBEsol": -7.92}, "standard_deviation_of_their_initial_state_shifts_in_PBEsol_eV": 0.19, "slope_of_the_layer's_initial_state_shifts_along_z_in_PBEsol_eV_per_nm": 0.02, "part of the line that is screening by the other layers, in the continuum model, eV": 0.01}, {"line": "O 1s", "layer": "amorphous HfO₂", "inner_atoms": 27, "of_which_a_hole_counts_in_the_mean": 3, "shift_eV": {"HSE06": -1.33, "r²SCAN": -1.4, "PBEsol": -1.32}, "O 1s binding energy from the valence edge of Si, eV": {"HSE06": 530.63, "r²SCAN": 530.88, "PBEsol": 531.12}, "standard_deviation_of_their_initial_state_shifts_in_PBEsol_eV": 0.23, "slope_of_the_layer's_initial_state_shifts_along_z_in_PBEsol_eV_per_nm": 0.02, "part of the line that is screening by the other layers, in the continuum model, eV": 0.01}, {"line": "O 1s", "layer": "amorphous SiO₂ between interfaces 3 and 4", "inner_atoms": 16, "of_which_a_hole_counts_in_the_mean": 3, "shift_eV": {"HSE06": 0.06, "r²SCAN": 0.05, "PBEsol": 0.03}, "O 1s binding energy from the valence edge of Si, eV": {"HSE06": 532.02, "r²SCAN": 532.33, "PBEsol": 532.47}, "standard_deviation_of_their_initial_state_shifts_in_PBEsol_eV": 0.33, "slope_of_the_layer's_initial_state_shifts_along_z_in_PBEsol_eV_per_nm": -0.11, "part of the line that is screening by the other layers, in the continuum model, eV": -0.53}], "the_same_atoms_in_the_clean_stack": [{"atom": "Hf245", "place": "2.7 Å into the amorphous HfO₂ from interface 2", "bonds_angstrom": {"O218": 1.982, "O234": 2.052, "O284": 2.076, "O158": 2.108, "O183": 2.175, "O265": 2.204}, "iao_charge": 1.52, "Hf 4f shift, eV": {"HSE06": -0.39, "r²SCAN": -0.37, "PBEsol": -0.35}, "parts_of_PBEsol's_shift_eV": {"initial_state": -0.38, "final_state": 0.03}}, {"atom": "O264", "place": "0.1 Å into the amorphous HfO₂ from interface 2", "bonds_angstrom": {"Si135": 1.563, "Hf216": 2.007}, "bond_angles_degrees": [126], "iao_charge": -0.86, "O 1s shift, eV": {"HSE06": -1.58, "r²SCAN": -1.61, "PBEsol": -1.53}, "parts_of_PBEsol's_shift_eV": {"initial_state": -1.09, "final_state": -0.44}}, {"atom": "O218", "place": "4.6 Å into the amorphous HfO₂ from interface 2", "bonds_angstrom": {"Hf245": 1.982, "Hf150": 2.153, "Hf123": 2.177}, "bond_angles_degrees": [91, 106, 157], "iao_charge": -0.74, "O 1s shift, eV": {"HSE06": -1.9, "r²SCAN": -1.95, "PBEsol": -1.81}, "parts_of_PBEsol's_shift_eV": {"initial_state": -0.43, "final_state": -1.38}}, {"atom": "O238", "place": "4.5 Å into the amorphous HfO₂ from interface 2", "bonds_angstrom": {"Hf255": 1.994, "Hf136": 2.096, "Hf176": 2.113}, "bond_angles_degrees": [105, 110, 145], "iao_charge": -0.76, "O 1s shift, eV": {"HSE06": -1.53, "r²SCAN": -1.6, "PBEsol": -1.52}, "parts_of_PBEsol's_shift_eV": {"initial_state": -0.3, "final_state": -1.22}}], "with_the_defect": [{"charge": "+2", "net_spin_moment_mu_B": 0, "Fermi levels at which our DFT code's HSE06 has it lowest of the charges that stayed at the defect, in eV over the valence edge of Si where that layer comes nearest, in a gap of 1.13 eV": [0.0, 1.13], "place": "3.5 Å into the amorphous HfO₂ from interface 2", "new_bonds_angstrom": {"Hf176–O218": 2.12, "O218–Hf285": 2.22, "Hf245–O249": 2.29, "Hf245–O264": 2.39}, "broken_bonds_angstrom": {"Hf123–O218": 4.67, "Hf150–O218": 4.37}, "atoms_with_a_hole": [{"atom": "Hf245", "which": "2.3 Å from the defect's centre", "place": "2.0 Å into the amorphous HfO₂ from interface 2", "bonds_angstrom": {"O218": 2.008, "O183": 2.061, "O284": 2.063, "O158": 2.239, "O265": 2.256, "O249": 2.289, "O264": 2.392}, "iao_charge": 1.58, "Hf 4f shift, eV": {"HSE06": 0.68, "r²SCAN": 0.65}, "change_eV": {"HSE06": 1.07, "r²SCAN": 1.03}, "size_check_eV": -0.06}, {"atom": "O264", "which": "3.5 Å from the defect's centre", "place": "0.6 Å into the amorphous HfO₂ from interface 2", "bonds_angstrom": {"Si135": 1.605, "Hf216": 2.173, "Hf245": 2.392}, "bond_angles_degrees": [92, 118, 126], "iao_charge": -0.87, "size_check_eV": 0.03}, {"atom": "O218", "which": "0.3 Å from the defect's centre", "place": "3.2 Å into the amorphous HfO₂ from interface 2", "bonds_angstrom": {"Hf245": 2.008, "Hf176": 2.116, "Hf285": 2.215}, "bond_angles_degrees": [101, 104, 137], "iao_charge": -0.76, "O 1s shift, eV": {"HSE06": -0.8, "r²SCAN": -0.9, "PBEsol": -0.88}, "parts_of_PBEsol's_shift_eV": {"initial_state": 0.41, "final_state": -1.29}, "change_eV": {"HSE06": 1.1, "r²SCAN": 1.05, "PBEsol": 0.94}, "parts_of_PBEsol's_change_eV": {"initial_state": 0.84, "final_state": 0.1}, "size_check_eV": 0.02}, {"atom": "O238", "which": "2.6 Å from the defect's centre", "place": "4.5 Å into the amorphous HfO₂ from interface 2", "bonds_angstrom": {"Hf255": 2.003, "Hf176": 2.115, "Hf136": 2.119}, "bond_angles_degrees": [104, 111, 142], "iao_charge": -0.77, "O 1s shift, eV": {"HSE06": -1.29, "r²SCAN": -1.4, "PBEsol": -1.35}, "parts_of_PBEsol's_shift_eV": {"initial_state": -0.08, "final_state": -1.27}, "change_eV": {"HSE06": 0.24, "r²SCAN": 0.19, "PBEsol": 0.17}, "parts_of_PBEsol's_change_eV": {"initial_state": 0.22, "final_state": -0.05}, "size_check_eV": 0.04}], "near_atoms_angstrom": {"O218": [-0.16, 0.12, -0.2], "Hf176": [0.75, 1.85, 0.61], "Hf285": [0.48, -1.69, -1.3], "Hf245": [-1.56, 0.83, -1.45], "O238": [2.3, 0.47, 1.02], "O179": [-1.21, -2.45, -0.22], "O284": [-0.82, 2.59, -0.66], "O183": [-0.92, -0.81, -2.51], "O151": [1.36, -2.45, 0.43], "O200": [2.02, 1.75, -1.34], "O225": [2.48, -0.89, -1.6], "O124": [0.66, 1.46, 2.65], "Hf141": [-0.41, -2.75, 1.71], "O167": [0.88, -1.7, 2.87], "O264": [-0.01, 1.94, -2.89], "O246": [-1.87, -1.4, 2.7], "Hf136": [2.04, -0.02, 3.06]}, "PBEsol's initial-state changes of the near atoms' lines, with no hole, eV": {"O218 1s": 0.84, "Hf176 4f": 0.41, "Hf285 4f": 0.42, "Hf245 4f": 0.95, "O238 1s": 0.22, "O179 1s": 0.23, "O284 1s": 0.2, "O183 1s": 0.48, "O151 1s": 0.31, "O200 1s": 0.32, "O225 1s": 0.28, "O124 1s": 0.18, "Hf141 4f": 0.29, "O167 1s": 0.15, "O264 1s": 1.21, "O246 1s": 0.51, "Hf136 4f": 0.11}}, {"charge": "0", "net_spin_moment_mu_B": 0, "Fermi levels at which our DFT code's HSE06 has it lowest of the charges that stayed at the defect, in eV over the valence edge of Si where that layer comes nearest, in a gap of 1.13 eV": "none", "place": "3.5 Å into the amorphous HfO₂ from interface 2", "atoms_with_a_hole": [{"atom": "Hf245", "which": "2.0 Å from the defect's centre", "place": "2.7 Å into the amorphous HfO₂ from interface 2", "bonds_angstrom": {"O218": 1.977, "O284": 2.059, "O158": 2.127, "O183": 2.142, "O265": 2.249}, "iao_charge": 1.22, "Hf 4f shift, eV": {"HSE06": -1.13, "r²SCAN": -1.08, "PBEsol": -0.92}, "parts_of_PBEsol's_shift_eV": {"initial_state": -0.54, "final_state": -0.38}, "change_eV": {"HSE06": -0.75, "r²SCAN": -0.71, "PBEsol": -0.57}, "parts_of_PBEsol's_change_eV": {"initial_state": -0.17, "final_state": -0.4}, "size_check_eV": -0.01}, {"atom": "O264", "which": "4.0 Å from the defect's centre", "place": "0.1 Å into the amorphous HfO₂ from interface 2", "bonds_angstrom": {"Si135": 1.564, "Hf216": 2.004}, "bond_angles_degrees": [126], "iao_charge": -0.86, "O 1s shift, eV": {"HSE06": -1.62, "r²SCAN": -1.65, "PBEsol": -1.56}, "parts_of_PBEsol's_shift_eV": {"initial_state": -1.09, "final_state": -0.47}, "change_eV": {"HSE06": -0.04, "r²SCAN": -0.04, "PBEsol": -0.03}, "parts_of_PBEsol's_change_eV": {"initial_state": 0.0, "final_state": -0.03}, "size_check_eV": 0.0}, {"atom": "O218", "which": "2.8 Å from the defect's centre", "place": "4.6 Å into the amorphous HfO₂ from interface 2", "bonds_angstrom": {"Hf245": 1.977, "Hf150": 2.139, "Hf123": 2.2}, "bond_angles_degrees": [91, 107, 156], "iao_charge": -0.74, "O 1s shift, eV": {"HSE06": -2.0, "r²SCAN": -2.04, "PBEsol": -1.89}, "parts_of_PBEsol's_shift_eV": {"initial_state": -0.39, "final_state": -1.5}, "change_eV": {"HSE06": -0.1, "r²SCAN": -0.08, "PBEsol": -0.07}, "parts_of_PBEsol's_change_eV": {"initial_state": 0.04, "final_state": -0.11}, "size_check_eV": 0.0}, {"atom": "O238", "which": "2.5 Å from the defect's centre", "place": "4.5 Å into the amorphous HfO₂ from interface 2", "bonds_angstrom": {"Hf255": 2.012, "Hf176": 2.081, "Hf136": 2.109}, "bond_angles_degrees": [105, 111, 142], "iao_charge": -0.76, "O 1s shift, eV": {"HSE06": -1.49, "r²SCAN": -1.55, "PBEsol": -1.46}, "parts_of_PBEsol's_shift_eV": {"initial_state": -0.16, "final_state": -1.3}, "change_eV": {"HSE06": 0.05, "r²SCAN": 0.05, "PBEsol": 0.07}, "parts_of_PBEsol's_change_eV": {"initial_state": 0.15, "final_state": -0.08}, "size_check_eV": 0.0}], "near_atoms_angstrom": {"Hf245": [-1.81, 0.52, -0.7], "Hf176": [0.76, 1.81, 0.55], "Hf285": [0.49, -1.65, -1.3], "O238": [2.29, 0.48, 1.0], "O183": [-0.95, -0.64, -2.29], "O284": [-0.8, 2.31, -0.8], "O179": [-1.26, -2.36, -0.22], "O218": [-2.46, 0.49, 1.16], "O151": [1.34, -2.44, 0.42], "O200": [1.97, 1.73, -1.42], "O124": [0.55, 1.4, 2.6], "O225": [2.48, -0.87, -1.62], "Hf141": [-0.44, -2.74, 1.68], "O167": [0.88, -1.73, 2.87], "Hf136": [1.99, -0.03, 3.03], "O246": [-1.88, -1.58, 2.76], "Hf255": [3.67, 0.44, -0.46], "O264": [0.19, 2.23, -3.32]}, "PBEsol's initial-state changes of the near atoms' lines, with no hole, eV": {"Hf245 4f": -0.17, "Hf176 4f": -0.05, "Hf285 4f": -0.09, "O238 1s": 0.15, "O183 1s": 0.09, "O284 1s": 0.1, "O179 1s": 0.11, "O218 1s": 0.04, "O151 1s": 0.05, "O200 1s": -0.02, "O124 1s": 0.07, "O225 1s": 0.02, "Hf141 4f": -0.02, "O167 1s": 0.0, "Hf136 4f": 0.04, "O246 1s": 0.01, "Hf255 4f": 0.08}}], "agreement_of_the_functionals_on_the_changes": {"margin": 0.1, "all methods": {"on_each_atom's_sign": {"agree": 4, "disagree": 0, "too_close_to_tell": 3}, "on_each_pair's_order": {"agree": 17, "disagree": 0, "too_close_to_tell": 4}}, "r²SCAN against HSE06": {"on_each_atom's_sign": {"agree": 4, "disagree": 0, "too_close_to_tell": 3}, "on_each_pair's_order": {"agree": 18, "disagree": 0, "too_close_to_tell": 3}, "mean_difference": -0.0114, "mean_absolute_difference_as_percent_of_the_mean_size": 6.0, "mean_absolute_difference_in_changes_between_atoms_as_percent_of_their_mean_size": 5.5}, "PBEsol against HSE06": {"on_each_atom's_sign": {"agree": 3, "disagree": 0, "too_close_to_tell": 3}, "on_each_pair's_order": {"agree": 12, "disagree": 0, "too_close_to_tell": 3}, "mean_difference": 0.00167, "mean_absolute_difference_as_percent_of_the_mean_size": 20.6, "mean_absolute_difference_in_changes_between_atoms_as_percent_of_their_mean_size": 19.4}}, "median minutes for one hole on 32 CPUs, with each functional starting from the last one's orbitals": {"PBEsol": 4.4, "r²SCAN": 11.2, "HSE06": 83.5}, "run_times": ["single points of the ground state in VASP, in PBEsol, then r²SCAN, then HSE06, 3 runs (288 to 289 atoms): 4,822 to 7,074 s each on 32 vCPUs (AMD EPYC).", "single points with a core hole in VASP, in PBEsol, then r²SCAN, then HSE06, 18 runs (288 to 289 atoms): 4,235 to 18,980 s each on 32 vCPUs (AMD EPYC, Intel Xeon).", "single points with a core hole and no empty bands in VASP, from PBEsol's ground state, in PBEsol, then r²SCAN, then HSE06, 8 runs (288 to 289 atoms): 15,566 to 28,355 s each on 32 vCPUs (AMD EPYC, Intel Xeon).", "single points with a core hole and no empty bands in VASP, from PBEsol's ground state, in PBEsol, 6 runs (288 to 289 atoms): 445 to 844 s each on 32 vCPUs (AMD EPYC, Intel Xeon).", "single points with a core hole and no empty bands in VASP, from PBEsol's ground state, in PBEsol, then r²SCAN (289 atoms): 1,082 s on 32 vCPUs (AMD EPYC)."]}